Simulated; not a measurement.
{"formula": "NiPt3Si4", "space_group": "P2_1/m", "property": "vacancy", "of": {"defect": "Ni vacancy", "charge": 0}, "method": {"name": "r²SCAN supercell, relaxed in a fixed cell", "program": "dft", "known_error": "In 25 pure metals the vacancy's energy was 0.3 eV from the measured one on average and up to 1.1 eV off; no alloy or metallic compound was checked, and of magnetic compounds only two oxides, whose O vacancies were 0.3 and 0.9 eV too high."}, "notes": ["It is in a supercell of 96 atoms that repeats every 11.0 Å.", "In the compound the chemical potential of Ni is at most its element's, and wherever it is lower, the vacancy costs less by as much.", "The values leave out spin–orbit coupling."], "values": {"formation_energy_with_its_atom_put_in_its_element_eV": 1.48, "the_same_with_no_atom_moved_eV": 1.74, "element_as": "ferromagnetic fcc Ni (space group Fm-3m)", "change_of_net_moment_muB": 0.0}, "structure": {"cell": {"a": 5.475, "b": 3.542, "c": 11.809, "beta": 90.08}, "sites": [["Ni", "2e", 0.002, 0.25, 0.3491], ["Pt", "2e", 0.5013, 0.25, 0.9006], ["Pt", "2e", 0.503, 0.25, 0.4035], ["Pt", "2e", 0.9995, 0.25, 0.841], ["Si", "2e", 0.306, 0.25, 0.7001], ["Si", "2e", 0.3152, 0.25, 0.217], ["Si", "2e", 0.82, 0.25, 0.0419], ["Si", "2e", 0.8422, 0.25, 0.5395]], "relaxed_in": "r²SCAN", "starting_structure": "an ordered model of a disordered alloy, made by putting other elements into a structure from the Materials Project or the Crystallography Open Database and relaxing it with the learned potential PET-OMat"}, "ground_state": {"method": "r²SCAN", "program": "dft", "energy_above_hull_meV_per_atom": 5, "magnetic_order": "none"}, "notes_on_the_results": {"notes": ["Relaxing moves the nearest atoms: 6 Si by 0.04 to 0.16 Å inwards.", "A learned potential (PET-OMat) gave DFT its first guess, and found no other low minimum by pushing the atoms around this vacancy."]}, "run_times": {"this_property": ["The learned potential PET-OMat, relaxations of a supercell with a vacancy (95 atoms, 1 defect position): 43 s on 16 vCPUs (AMD EPYC).", "r²SCAN relaxation in a fixed cell, 2 runs (12 k-points): 80 s (96 atoms, 4 steps) and 1.9 min (95 atoms, 5 steps) on 16 vCPUs (AMD EPYC).", "r²SCAN single point, 5 runs: from 25 s (16 atoms, 648 k-points) to 5.1 min (95 atoms, 108 k-points) on 16 vCPUs (AMD EPYC), summing to 10 min.", "r²SCAN single point (16 atoms, 72 k-points): 17 s on 4 vCPUs (AMD EPYC).", "Together these used 3.8 vCPU-hours.", "Its runs, timed or not, include those on the perfect crystal, but not any shared ones behind its element's energy."]}}